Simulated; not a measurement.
{"formula": "Cs2Rb2PtO4", "space_group": "C2/m", "property": "electric field gradients and quadrupole couplings", "method": {"name": "r²SCAN", "program": "dft", "known_error": "In our tests on 74 crystals, none a known magnet or with a U, 83 quadrupole couplings lay typically 10% from the measured ones, but small ones can be far off, and in four salts with nearly degenerate d orbitals Fe's Mössbauer splittings were mostly 1.6 to 3 times too large."}, "notes": ["The gradients are for atoms at rest. Vzz is the tensor's principal value of largest size. A coupling is the size of eQVzz/h, for the isotope's tabulated quadrupole moment Q (Stone, IAEA, INDC(NDS)-0833, 2021).", "Spin–orbit coupling is left out, which can move the gradients at and beside Pt. In our tests it moved some heavy elements' by next to nothing, and Bi's in Bi₂Se₃ by over half.", "The remaining notes are on the crystal's structure and ground state.", "The magnetic orders were compared without spin–orbit coupling, which is strong on Pt, and can change which is lowest.", "r²SCAN can choose the wrong magnetic order, or give one to a crystal that really has none."], "caution": "The crystal's structure or ground state is in some doubt; see the notes after the results.", "structure": {"cell": {"a": 10.237, "b": 6.641, "c": 6.352, "beta": 108.76}, "sites": [["Cs", "4i", 0.3849, 0, 0.1702], ["Rb", "4i", 0.1913, 0, 0.5913], ["Pt", "2a", 0, 0, 0], ["O", "8j", 0.1104, 0.2068, 0.1932]], "relaxed_in": "r²SCAN", "starting_structure": "a calculated one, made by putting other elements into a structure from the Materials Project or the Crystallography Open Database and relaxing it with the learned potential PET-OMat"}, "values": {"sites": {"Cs": {"Vzz_1e21_V_per_m2": 15.4, "asymmetry": 0.67, "isotope": "133Cs", "quadrupole_coupling_size_MHz": 1.27, "highest_NQR_line_MHz": 0.26}, "Rb": {"Vzz_1e21_V_per_m2": 7.91, "asymmetry": 0.8, "Vzz_axis": "at 80° to its shortest bond (to O)", "isotope": "87Rb", "quadrupole_coupling_size_MHz": 25.5, "highest_NQR_line_MHz": 14.1}, "Pt": {"Vzz_1e21_V_per_m2": null}, "O": {"Vzz_1e21_V_per_m2": 9.89, "asymmetry": 0.25, "isotope": "17O", "quadrupole_coupling_size_MHz": 6.12, "highest_NQR_line_MHz": 1.81}}}, "ground_state": {"method": "r²SCAN", "program": "dft", "energy_above_hull_meV_per_atom": 0, "magnetic_order": "antiferromagnetic"}, "notes_on_the_results": {"notes": ["In 10²¹ V/m², Vzz comes out as −22.3 (asymmetry 0.80) at Pt. That isn't given as a value, since it's what is left of large parts that cancel, on which our codes have disagreed.", "The gradients are those of the magnetic state, whose order, uneven filling of the orbitals or slight distortion can give a site a gradient or an asymmetry that the structure's symmetry forbids. Where it makes a site's atoms differ, the largest is given. Vzz runs from −8.41 to +9.89 at O. An NQR line leaves out the hyperfine field of that order, which would split it.", "The remaining notes are on the crystal's structure and ground state.", "In its magnetic order, a distortion strains the crystal by up to 0.5% and shifts atoms by up to 0.05 Å, which is averaged out in the structure that is given.", "Without a U, the gap in r²SCAN of a compound with moments on an open d shell can be several times too narrow."]}, "run_times": {"this_property": ["r²SCAN single point with electric field gradients (18 atoms, 224 k-points, spin-polarised): 64 s on 16 vCPUs (AMD EPYC)."]}}